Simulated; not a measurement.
{"formula": "La3NiPd2Sn3", "space_group": "P-62m", "property": "phonon-limited electrical resistivity", "method": {"name": "Harmonic phonons and their coupling to the electrons by linear response in PBEsol, with spin–orbit coupling, and then the Boltzmann equation, whose result our own script scales to the converged plasma energy", "program": "dft", "known_error": "In our tests on 16 heavy metals it gave 0.6 to 1.3 times the measured resistivities, and typically 0.85 times."}, "notes": ["Ni and Pd are ordered here on sites with like surroundings, over which a real sample may mix them at random. The resistivity is the ordered model's. Scattering by disorder is left out, and can far outweigh the phonons', so the disordered alloy's may be many times higher.", "The mesh of phonons stands for a supercell 12 Å wide. The electrons' smearing of 0.4 eV, with which the phonons were calculated, can hide a weak charge-density wave. For the sums over the Fermi surface, the phonons and their coupling were interpolated onto a much denser mesh.", "The resistivity that is given without an axis is the inverse of the conductivity's mean over directions, the mean free path is a mean too, and the plasma energy a root mean square.", "In our tests on 19 superconductors, which were without spin–orbit coupling, λ in PBEsol missed the value inferred from experiment by a factor of 1.4 on average.", "It's in PBEsol since we don't run r²SCAN's linear response with spin–orbit coupling."], "caution": "Some of these results are doubtful; see the notes after them.", "structure": {"cell": {"a": 7.684, "c": 4.119}, "sites": [["La", "3f", 0.4117, 0, 0], ["Ni", "1a", 0, 0, 0], ["Pd", "2d", "1/3", "2/3", 0.5], ["Sn", "3g", 0.7619, 0, 0.5]], "relaxed_in": "r²SCAN", "starting_structure": "a calculated one from the Open Quantum Materials Database"}, "values": {"resistivity_300K_microohm_cm": 43, "resistivity_by_axis_300K_microohm_cm": {"a": 62, "c": 27}, "resistivity_rise_300K_percent_per_K": 0.35, "resistivity_77K_microohm_cm": 8.6, "resistivity_of_8nm_wire_along_best_of_three_axes_300K_microohm_cm": 35, "current_weighted_mean_free_path_300K_nm": 13, "drude_lifetime_300K_fs": 29, "electronic_thermal_conductivity_by_wiedemann_franz_300K_W_per_m_K": 17, "plasma_energy_eV": 2.0, "plasma_energy_by_axis_eV": {"a": 1.5, "c": 2.6}, "root_mean_square_fermi_speed_1e6_m_per_s": 0.37, "states_of_both_spins_at_fermi_level_per_eV_per_atom": 0.24, "electron_phonon_coupling_lambda": 0.14, "transport_electron_phonon_coupling": 0.14, "phonon_energy_below_which_half_of_the_transport_coupling_lies_meV": 12, "phonon_energy_below_which_half_of_the_resistivity_at_77K_lies_meV": 11}, "ground_state": {"method": "r²SCAN", "program": "dft", "energy_above_hull_meV_per_atom": 0, "magnetic_order": "none"}, "notes_on_the_results": {"notes": ["The values aren't for the structure given, but for the one to which it relaxes again in PBEsol without spin–orbit coupling, where its volume is 3.6% smaller.", "In μΩ cm, the resistivity is 1207 times the transport coupling, λ_tr, over the square of the plasma energy in eV, times 0.98 for how fully 300 K excites the phonons, and times 0.98 for the rest: the current favours the states that scatter least, and the bands change within kT of the Fermi level. The rise with temperature and the value at 77 K are by Ziman's formula, which at 77 K lay 10 to 80% above the full Boltzmann equation in our tests.", "The wire is a square one along c, the best of three directions at right angles, whose walls scatter every electron diffusely. Wires in other directions may differ: in our two tests on cubic metals, they gave up to 7% more in NiAl, and about twice as much in ReO₃.", "The mean free path isn't scaled to the converged plasma energy, and its convergence with the mesh for the Fermi surface wasn't checked. With an eighth of the points on the mesh for the Fermi surface, the resistivity comes out 1% lower, and changes by up to 2% along single directions, and the wire's differs by 2%. The full mesh's density of states is within 3% of the converged one. The phonons' own mesh wasn't refined. At q = (0, 0, 0.5) and q = (0.5, 0, 0.5) in the reciprocal axes of the cell that is given, where a distortion would double the primitive cell, the phonons are merely interpolated, so an instability there could be missed."]}, "run_times": {"this_property": ["PBEsol single point, 2 runs (9 atoms): 14 s (54 k-points) and 17 s (588 k-points) on 4 vCPUs.", "PBEsol relaxation (9 atoms, 225 k-points, 5 steps): 39 s on 4 vCPUs (Intel Xeon).", "PBEsol+SOC DFPT electron–phonon coupling with its ground state, Boltzmann resistivity and Eliashberg equations (9 atoms, 324 k-points, 12-point q-mesh, 6,144-point fine k- and q-mesh): 54 min on 60 vCPUs (Intel Xeon).", "Together these used 54 vCPU-hours."]}}